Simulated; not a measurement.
{"formula": "Dy3GaO6", "space_group": "Cmc2_1", "property": "Pockels effect", "method": {"name": "r²SCAN perturbation theory for χ⁽²⁾, the Raman tensors, the Born charges and the vibrations at Γ, in a clamped cell at 0 K and at low optical frequency", "program": "Our DFT code, with our own scripts for combining those by Veithen, Gonze and Ghosez's formula", "known_error": "In our tests on ten bulk crystals with gaps over 1.5 eV in r²SCAN, a main entry was typically 16% from the measured one and 0.6 to 1.3 times it, but three or four times off against films of AlN and GaN, and other entries were rougher."}, "notes": ["r is in Voigt's notation, with x, y and z along a, b and c. Symmetry gives the entries that aren't listed, and all change sign in the inverted crystal.", "Each largest value is over all polarisations of the light and directions of the field. The field's sense, which isn't given, is the one that makes r positive, and its parts' signs follow that.", "A field E changes the refractive index n by −n³rE/2.", "The tests that give the known error had no compound of Dy.", "The remaining notes are on the crystal's structure and ground state.", "Dy is calculated as trivalent, with its 4f electrons held in the core, so their moment and levels are left out. Its PAW file is pslibrary's, regenerated with an added f projector that was set by agreement with VASP.", "The gap in r²SCAN is usually too narrow, but the 4f levels that are left out, above all Pr's and Tb's, can really lie inside a wide gap, and make the real one narrower still."], "values": {"largest_r_pm_per_V": 1.92, "largest_n3r_pm_per_V": 15.2, "largest_n3r_over_the_permittivity_along_the_field_pm_per_V": 1.15, "of_the_largest_r": {"light_polarised": "along c", "field": "along c", "electrons_part_pm_per_V": 0.45, "ions_part_pm_per_V": 1.47, "clamped_permittivity_along_the_field": 13.2, "vibrations_that_give_most": [{"frequency_cm-1": 174, "part_pm_per_V": 1.01, "kinetic_energy": "56% on O, 26% on Ga and 18% on Dy"}, {"frequency_cm-1": 360, "part_pm_per_V": 0.4, "kinetic_energy": "87% on O"}, {"frequency_cm-1": 423, "part_pm_per_V": 0.39, "kinetic_energy": "98% on O"}]}, "r_pm_per_V": {"r33": 1.92, "r23": -1.02, "r51": -0.95, "r13": -0.76, "r42": -0.66}, "electrons_parts_pm_per_V": {"r33": 0.45, "r23": -0.22, "r51": -0.28, "r13": -0.29, "r42": -0.22}, "ions_parts_pm_per_V": {"r33": 1.47, "r23": -0.8, "r51": -0.67, "r13": -0.47, "r42": -0.44}, "refractive_indices_for_light_polarised": {"along a": 1.961, "along b": 1.957, "along c": 1.995}}, "structure": {"cell": {"a": 8.828, "b": 11.065, "c": 5.399}, "sites": [["Dy", "4a", 0, 0.1023, 0], ["Dy", "8b", 0.1929, 0.3948, 0.0479], ["Ga", "4a", 0, 0.3069, 0.5787], ["O", "4a", 0, 0.284, 0.2423], ["O", "4a", 0, 0.4611, 0.7208], ["O", "8b", 0.1603, 0.0163, 0.2748], ["O", "8b", 0.158, 0.2365, 0.7567]], "relaxed_in": "r²SCAN", "starting_structure": "a measured one from the Crystallography Open Database"}, "ground_state": {"method": "r²SCAN", "program": "our DFT code", "energy_above_hull_meV_per_atom": 0, "magnetic_order_without_4f_moments": "none"}, "notes_on_the_results": {"notes": ["The electrons' response keeps r²SCAN's own gap, which is about 4.3 eV on its k-mesh, though a mesh can miss the band edges. The cell is clamped, as above its acoustic resonances, so the part that a piezoelectric strain adds is left out.", "The product n³r is largest for about the same light and field as r.", "The ratio of n³r to the clamped permittivity along the field is largest for about the same light and field as r."]}, "run_times": {"this_property": ["Our DFT code, r²SCAN DFPT Raman tensors and χ⁽²⁾ with their ground state (20 atoms, 3×3×3 k-mesh, 96-point k-mesh for the field's response in a reduced basis): 12 min on 16 vCPUs (AMD EPYC).", "Our DFT code, r²SCAN DFPT Γ-point phonons, permittivity and Born charges with their ground state (20 atoms, 48 k-points, 96-point k-mesh for the field's response in a reduced basis): 1.7 min on one H100 GPU.", "Together these used 3.3 vCPU-hours and 1.7 min of an H100."]}}